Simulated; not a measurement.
{"formula": "AgIn2PSe2", "space_group": "I-4m2", "property": "Seebeck coefficient against doping and temperature", "of": {"carriers": "electrons"}, "method": {"name": "Boltzmann equation at a constant relaxation time, on HSE06's bands with spin–orbit coupling, as our own script fitted them to its levels and r²SCAN's", "program": "The DFT code and BoltzTraP2 26.3.1", "known_error": "In our tests on 16 doped crystals with gaps under 1 eV in r²SCAN, it missed 66 measured coefficients by 20 μV/K in the median, and nine in ten by under 70. Our checks add no k-points between the lines that a note describes, so a value can occasionally be off by several times what they show, above all where many bands cross near an edge, as in a supercell."}, "notes": ["Each mass is that of one parabolic band with as many electrons and the same conductivity or Seebeck coefficient. Those are of the electrons alone, and count the undoped crystal's own among them.", "The values without an axis are for grains of all orientations side by side.", "While one sign of carrier conducts, the coefficient depends on how the relaxation time changes with energy, and not on its length. The second set of values has scattering in proportion to the density of states, which in doped crystals missed measurements by more, nearly always falling short, and sometimes had the wrong sign.", "The highest power factor is sought among the dopings of 10¹⁷ to 10²¹ per cm³ that give the coefficient the carriers' own sign, and leave the Fermi level within 0.5 eV of the gap.", "Doping only moves the Fermi level in the static crystal's bands, which is crude at 10²¹ per cm³. Phonon drag and polarons are left out, and whether the crystal can be so doped or so heated isn't calculated.", "The remaining notes are on the crystal's structure and ground state.", "r²SCAN+rVV10 puts Cu's and Ag's filled d levels too high, so such a compound's gap is typically 0.6 to 1.1 eV too narrow, and can close."], "caution": "Some of these results are doubtful; see the notes after them.", "structure": {"cell": {"a": 4.18, "c": 18.456}, "sites": [["Ag", "2a", 0, 0, 0], ["In", "4e", 0, 0, 0.3289], ["P", "2c", 0, 0.5, 0.25], ["Se", "4f", 0, 0.5, 0.5865]], "relaxed_in": "r²SCAN+rVV10", "starting_structure": "a calculated one, made by putting other elements into a structure from the Materials Project or the Crystallography Open Database and relaxing it with the learned potential PET-OMat"}, "values": {"net_doping_per_cm3": [1e+18, 1e+19, 1e+20, 1e+21], "seebeck_coefficient_microvolt_per_K": {"300 K": [-195, -63, null, null], "600 K": [-285, -120, null, null], "900 K": [-339, -166, null, null]}, "seebeck_coefficient_with_scattering_by_density_of_states_microvolt_per_K": {"300 K": [-146, -29, null, null], "600 K": [-226, -66, null, null], "900 K": [-275, -101, null, null]}, "seebeck_coefficient_by_axis_microvolt_per_K": {"a": {"300 K": [-195, -63, null, null], "600 K": [-285, -119, null, null], "900 K": [-338, -165, null, null]}, "c": {"300 K": [-196, -64, null, null], "600 K": [-286, -121, null, null], "900 K": [-341, -167, null, null]}}, "conductivity_over_relaxation_time_1e18_per_ohm_m_s": {"300 K": [0.28, 2.3, null, null], "600 K": [0.25, 2.2, null, null], "900 K": [0.23, 2.0, null, null]}, "conductivity_over_relaxation_time_by_axis_1e18_per_ohm_m_s": {"a": {"300 K": [0.29, 2.4, null, null], "600 K": [0.26, 2.3, null, null], "900 K": [0.24, 2.1, null, null]}, "c": {"300 K": [0.26, 2.2, null, null], "600 K": [0.23, 2.0, null, null], "900 K": [0.21, 1.9, null, null]}}, "undoped_seebeck_coefficient_microvolt_per_K": {"600 K": -515, "900 K": -342}, "undoped_seebeck_coefficient_with_scattering_by_density_of_states_microvolt_per_K": {"600 K": -678, "900 K": -438}, "undoped_seebeck_coefficient_by_axis_microvolt_per_K": {"a": {"600 K": -498, "900 K": -322}, "c": {"600 K": -556, "900 K": -389}}, "undoped_conductivity_over_relaxation_time_1e18_per_ohm_m_s": {"600 K": 0.0013, "900 K": 0.037}, "undoped_conductivity_over_relaxation_time_by_axis_1e18_per_ohm_m_s": {"a": {"600 K": 0.0014, "900 K": 0.039}, "c": {"600 K": 0.0012, "900 K": 0.033}}, "undoped_carriers_of_each_sign_per_cm3": {"600 K": 4500000000000000.0, "900 K": 1.4e+17}, "fermi_level_above_the_conduction_band_bottom_eV": {"300 K": [0.02, 0.16, null, null], "600 K": [-0.03, 0.14, null, null], "900 K": [-0.11, 0.11, null, null]}, "conductivity_mass_in_electron_masses": {"300 K": [0.1, 0.12, null, null], "600 K": [0.11, 0.13, null, null], "900 K": [0.13, 0.14, null, null]}, "seebeck_mass_in_electron_masses": {"300 K": [0.092, 0.1, null, null], "600 K": [0.097, 0.1, null, null], "900 K": [0.1, 0.11, null, null]}, "highest_power_factor_over_relaxation_time_1e10_W_per_m_K2_s": {"300 K": 1.2, "600 K": 3.2, "900 K": 5.8}, "doping_at_that_power_factor_per_cm3": {"300 K": 2e+18, "600 K": 8e+18, "900 K": 2e+19}, "seebeck_coefficient_at_that_power_factor_microvolt_per_K": {"300 K": -136, "600 K": -136, "900 K": -130}, "gap_of_these_bands_eV": 0.81}, "ground_state": {"method": "r²SCAN+rVV10", "program": "dft", "energy_above_hull_meV_per_atom": 16, "magnetic_order": "none"}, "notes_on_the_results": {"notes": ["The bands are r²SCAN's, corrected by a fit to HSE06's own levels at 53 k-points. Near the edges the fit misses a point that is left out of it by about 2 meV, on average.", "The bands have a gap of 0.81 eV, against a gap of 0.32 eV in r²SCAN with spin–orbit coupling. HSE06 was made self-consistent on a thin k-mesh, which can widen a narrow gap by about 0.05 eV.", "Within 0.3 eV of their bottom, the conduction bands have minima at Γ (one valley).", "The sums count the calculated bands' states within 1.2 eV of the band edges, with BoltzTraP2's limit on the Fermi function's argument (fd._FD_XMAX) set to 60. For the second set, our script finds the mean squared velocity at each energy in bins of 0.005 meV, on up to eight randomly shifted k-meshes.", "BoltzTraP2 interpolated the bands from 409 k-points that symmetry leaves distinct, and misses further points near the edges by about 1 meV. The crystal's lattice planes lie up to 9.2 Å apart, so each k-point near a band edge was put on a line of 12 across the zone, at right angles to those planes. As a check, the sums were repeated with lines of half as many, and with a Fourier series that is smoother from one line to the next, each time with other random shifts. That changes the given tables of Seebeck coefficients and conductivities by 1% or less, with a coefficient's size taken as at least 86 μV/K and at most 500.", "The undoped values hang on the gap, and the coefficient above all on the assumption that electrons and holes have the same relaxation time. At 600 K they hold only for a perfect crystal, since a real one's defects can outnumber so few carriers. At 300 K so few carriers cross the gap that they aren't given.", "A null Seebeck coefficient at one doping is where the Fermi level would lie over 0.5 eV beyond the gap, which wasn't calculated."]}, "run_times": {"this_property": ["r²SCAN single point, 2 runs (6 atoms): 8 s (64 k-points) and 12 s (243 k-points) on 4 vCPUs (AMD EPYC).", "r²SCAN single point with band energies, 3 runs (6 atoms, 144 k-points): from 10 s (bands at 3 k-points) to 20 s (bands at 92 k-points) on 4 vCPUs (AMD EPYC), summing to 41 s.", "r²SCAN+SOC single point with band energies, 5 runs (6 atoms, 147 k-points): from 15 s (bands at 30 k-points) to 27 s (bands at 127 k-points) on 16 vCPUs, summing to 1.8 min.", "r²SCAN+SOC single point with band energies, 3 runs (6 atoms, 147 k-points): from 21 s (bands at 15 k-points) to 28 s (bands at 6 k-points) on 4 vCPUs (AMD EPYC), summing to 71 s.", "Gaussian-process model of a hybrid's correction to the bands, 3 runs: 2 s each on 4 vCPUs (AMD EPYC), summing to 6 s.", "HSE06+SOC single point with band energies, 2 runs (6 atoms, 25 k-points, light settings): 98 s (bands at 20 k-points) and 2.7 min (bands at 27 k-points) on 16 vCPUs (AMD EPYC).", "BoltzTraP2, band interpolation and Boltzmann transport, 3 runs (6 atoms, 8 bands): from 15 s (409 irreducible k-points) to 23 s (315 irreducible k-points) on 4 vCPUs (AMD EPYC), summing to 60 s.", "BoltzTraP2, band interpolation and search for valleys (6 atoms, 8 bands, 161 irreducible k-points): 10 s on 4 vCPUs (AMD EPYC).", "Together these used 1.8 vCPU-hours."]}}